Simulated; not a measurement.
{"formula": "Ba3Pt2Ga4", "space_group": "C2/m", "property": "electric field gradients and quadrupole couplings", "method": {"name": "r²SCAN", "program": "dft", "known_error": "These runs use's own PAW data, which differ from the ground state's."}, "notes": ["The gradients are for atoms at rest. Vzz is the tensor's principal value of largest size. A coupling is the size of eQVzz/h, for the isotope's tabulated quadrupole moment Q (Stone, IAEA, INDC(NDS)-0833, 2021). A site's number counts its element's sites in the structure's order.", "Spin–orbit coupling is left out, which can move the gradients at and beside Pt. In our tests it moved some heavy elements' by next to nothing, and Bi's in Bi₂Se₃ by over half.", "We haven't compared a gradient at Pt with measurement, so the known error doesn't cover it."], "caution": "Some of these results are doubtful; see the notes after them.", "structure": {"cell": {"a": 12.246, "b": 4.346, "c": 9.471, "beta": 108.84}, "sites": [["Ba", "2a", 0, 0, 0], ["Ba", "4i", 0.402, 0, 0.3174], ["Pt", "4i", 0.3187, 0, 0.696], ["Ga", "4i", 0.1594, 0, 0.4261], ["Ga", "4i", 0.2685, 0, 0.9376]], "relaxed_in": "r²SCAN", "starting_structure": "a calculated one from the Alexandria database"}, "values": {"sites": {"Ba1": {"Vzz_1e21_V_per_m2": -14.0, "asymmetry": 0.06, "isotope": "137Ba", "quadrupole_coupling_size_MHz": 79.8, "highest_NQR_line_MHz": 39.9}, "Ba2": {"Vzz_1e21_V_per_m2": -7.72, "asymmetry": 0.63, "isotope": "137Ba", "quadrupole_coupling_size_MHz": 44.0, "highest_NQR_line_MHz": 23.4}, "Pt": {"Vzz_1e21_V_per_m2": -17.8, "asymmetry": 0.65, "Vzz_axis": "along c (towards a neighbouring Ga)"}, "Ga1": {"Vzz_1e21_V_per_m2": -5.51, "asymmetry": 0.72, "isotope": "69Ga", "quadrupole_coupling_size_MHz": 22.8, "highest_NQR_line_MHz": 12.3}, "Ga2": {"Vzz_1e21_V_per_m2": 4.09, "asymmetry": 0.44, "isotope": "69Ga", "quadrupole_coupling_size_MHz": 16.9, "highest_NQR_line_MHz": 8.71}}}, "ground_state": {"method": "r²SCAN", "program": "dft", "energy_above_hull_meV_per_atom": 75, "magnetic_order": "none"}, "notes_on_the_results": {"notes": ["By Löwdin's projections in the DFT code, Pt's d orbitals hold 9.05 electrons, and dxy + dx²−y² − (dxz + dyz)/2 − dz² is +0.07, with z along the axis of Vzz. These counts move charge from anions to cations, so they compare only between sites with like neighbours, and to about 0.03 electron. A positive imbalance makes Vzz more positive, but uneven p orbitals, which aren't counted, often outweigh it.", "The gradient at Pt is what is left of large parts that cancel.", "At Ba1, Ba2, Ga1 and Ga2, a coarser mesh of k-points may change the gradient by up to a quarter, or by 0.04 × 10²¹ V/m² where it is small."]}, "run_times": {"this_property": ["r²SCAN single point with electric field gradients (9 atoms, 1,920 k-points): 51 s on 16 vCPUs (Intel Xeon).", "r²SCAN single point with electric field gradients on a coarser k-mesh as a check (9 atoms, 768 k-points): 53 s on 4 vCPUs (Intel Xeon).", "r²SCAN single point (9 atoms, 400 k-points): 21 s on 16 vCPUs (AMD EPYC).", "Together these used 23 vCPU-minutes."]}}